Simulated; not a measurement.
{"material": "amorphous SiO₂/largely crystalline HfO₂ with an oxide layer of 75% Ti and 25% Sr", "family": "dipole layers between amorphous silica and largely crystalline hafnia", "design": {"dopant": "Ti", "codopant": "Sr", "share": 25}, "added_cations_1e14_per_cm2": {"Sr": 1.81, "Ti": 5.44}, "method": "Learned potentials made this structure. NEP89 quenched the two films, and PET-MAD relaxed them, and then, with every mass set to 25 u, melted the middle of the stack at 5000 K, held it at 3200 K for 4.5 ps, cooled it to 1400 K in 9 ps and then to 100 K, and relaxed it. r²SCAN at 500 eV (PAW, Γ point, dipole correction) then relaxed it for up to 12 steps, towards 0.12 eV/Å. Atoms tagged 0 stayed where the potentials put them, and those tagged 2 moved as one body. The undoped stacks' and crystalline oxides' values were calculated beforehand in the DFT code, with the same PAW files. A threshold shift is the vacuum step of a blank, which is the same stack with a layer of HfO₂, less this stack's.", "check_against_measurements": "This method missed its check: for six elements, differences between mean shifts were 0.32 V off, where 0.25 was allowed and predicting no change gives 0.44. That supports a large change's direction, and not its size. The other quantities are unchecked. Measured with Sr alone, in other stacks: the most negative of five caps of unknown dose (Kirsch et al., Applied Physics Letters, 2008), whose shifts were 0.25 to 0.6 V in size (Sivasubramani et al., VLSI Symposium 2007). Measured with Ti alone, in other stacks: about +0.25 V for 1 nm of its oxide (Maeng et al., Applied Physics Letters 96, 082905, 2010).", "limits": "There is no silicon channel, gate metal or fixed charge, and the layer was put at the interface by hand. The potentials have no explicit long-range electrostatics. PET-MAD's energies favour large dipoles more than r²SCAN's do, so it probably exaggerates differences between layers. The slab's free faces can set its gap. The melt's height is fixed by an assumed volume for each oxide, which the added thickness mostly repeats.", "note": "This is one small glass. Its step scatters from glass to glass by 0.6 to 1.2 V, depending on the layer, so only the mean of many is a prediction. A state's shares are as the DFT code divides it among the atoms, and another division would give other shares.", "zero_of_the_shifts": "The blank only adds HfO₂ to HfO₂, which should shift nothing, yet its vacuum step lies 0.26 ± 0.05 V from that of the stack with no layer, for an unknown cause. So the zero of these shifts is unsure by about that much, and those from the blank were mostly more negative than the measured ones.", "threshold_shift_of_all_cells_V": {"mean": -0.443, "standard_error": 0.079, "cells": 128, "mean_from_the_stack_with_no_layer": -0.178}, "r2SCAN": {"vacuum_step_hafnia_less_silica_eV": -1.529, "slab_gap_eV": 3.096, "highest_filled_state_shares": {"O": 0.95, "Si": 0.04, "Hf": 0.0, "Sr": 0.01, "Ti": 0.0}, "lowest_empty_state_shares": {"O": 0.18, "Si": 0.0, "Hf": 0.03, "Sr": 0.0, "Ti": 0.78}, "threshold_shift_V": -0.394, "largest_force_left_eV_per_angstrom": 0.069, "dopants": {"Sr": {"effective_coordination_number": 4.14, "oxygen_bond_angstrom": 2.498, "share_of_its_oxygens_on_Si": 0.2, "share_of_its_oxygens_on_Hf": 0.7}, "Ti": {"effective_coordination_number": 4.5, "oxygen_bond_angstrom": 1.888, "share_of_its_oxygens_on_Si": 0.27, "share_of_its_oxygens_on_Hf": 0.69}}, "Si_O_Si_bridges": 43, "oxygens_on_one_Si": 10, "O_O_bonds": 0}, "structure_from_the_learned_potentials": {"cell_angstrom": [10.5, 10.5, 29.0], "elements": "O O O O O Si O Si O O O O Si O Si O Si O Si O O O O Si O Si Si Si O Si O O O Si O Si Si O Si Si O O Si O O Si O Si O O O O O O O Si Si O O O O Si O O O O O O Si O O Si O O O O Hf O Hf Hf Hf Hf O O O O O O O Hf O O O O O O Hf O Hf Hf O O O O O O Hf O O O O Hf O Hf O O O Hf O Hf O O O O Hf O O O O O Hf Hf Hf O O Hf Hf O O Hf O Hf Hf Hf Sr O O O Sr O O O Ti O O Ti O Ti Ti O Ti O O Ti O O", "tags": "1110100010101001100111111110100100011111110100100011001110100000010000101121112222212122212111212212111121221121212122222211221222121111121121121111111111111111111111", "positions_angstrom": [[7.797, 0.456, 18.189], [2.552, 7.737, 9.914], [5.482, 4.536, 12.224], [7.817, 4.798, 8.012], [1.325, 5.513, 10.453], [1.522, 1.25, 6.261], [5.402, 3.393, 7.755], [4.64, 0.647, 6.392], [2.313, 0.963, 16.591], [2.52, 8.545, 5.441], [4.228, 4.625, 9.791], [1.077, 5.396, 6.742], [4.36, 0.461, 9.45], [9.558, 6.74, 7.973], [8.636, 4.002, 6.856], [9.831, 0.954, 9.617], [2.177, 6.716, 11.094], [3.071, 0.876, 6.147], [10.462, 2.067, 8.615], [3.953, 1.748, 10.328], [1.288, 7.432, 12.229], [7.599, 6.901, 9.617], [10.006, 8.346, 13.832], [6.406, 10.253, 14.489], [9.364, 1.34, 12.19], [10.413, 8.258, 12.3], [6.367, 9.605, 11.484], [1.106, 8.886, 6.159], [4.947, 9.713, 15.075], [4.436, 5.568, 5.76], [0.708, 10.421, 5.698], [0.593, 3.151, 9.686], [4.964, 9.688, 5.759], [10.241, 6.297, 6.554], [1.336, 2.779, 5.656], [4.63, 8.952, 16.49], [4.133, 4.637, 11.425], [7.809, 9.505, 10.681], [2.913, 1.944, 11.583], [10.425, 0.686, 11.133], [1.608, 10.055, 14.702], [9.319, 4.998, 10.097], [2.011, 4.146, 6.288], [0.077, 9.613, 11.447], [1.316, 8.785, 7.785], [4.153, 4.334, 8.24], [1.411, 1.333, 11.347], [5.995, 3.208, 6.231], [0.04, 7.7, 5.776], [4.352, 5.691, 7.381], [9.19, 7.398, 11.614], [7.383, 8.976, 14.779], [7.597, 3.036, 6.125], [9.241, 5.176, 5.886], [2.938, 10.224, 9.285], [0.205, 4.381, 10.643], [7.853, 7.869, 10.86], [9.753, 3.099, 7.597], [6.457, 7.936, 11.803], [5.626, 4.54, 5.366], [3.855, 8.33, 7.68], [4.02, 8.399, 6.05], [4.667, 7.1, 5.314], [5.421, 1.825, 5.627], [1.115, 1.322, 7.806], [5.289, 10.028, 10.389], [2.792, 3.655, 7.641], [5.012, 0.698, 7.977], [2.661, 8.774, 8.702], [3.067, 4.83, 5.246], [2.934, 3.555, 11.773], [8.626, 5.834, 8.942], [0.475, 2.339, 14.383], [2.148, 3.074, 20.084], [2.303, 2.014, 23.752], [2.285, 5.622, 19.934], [2.291, 1.521, 14.605], [3.017, 8.681, 16.774], [7.552, 8.412, 23.326], [2.301, 5.826, 22.23], [0.552, 8.413, 23.328], [0.552, 3.162, 23.328], [7.552, 6.939, 21.938], [9.348, 0.343, 20.103], [0.551, 9.664, 21.743], [9.315, 6.83, 16.183], [0.553, 1.691, 21.938], [5.803, 7.267, 23.752], [0.553, 4.414, 21.745], [2.131, 1.718, 18.546], [9.3, 9.706, 23.699], [5.929, 4.553, 15.476], [9.962, 9.711, 16.193], [7.63, 8.09, 18.043], [9.301, 2.014, 23.751], [3.183, 3.479, 17.92], [4.053, 8.412, 23.329], [7.551, 1.689, 21.937], [9.31, 6.879, 18.28], [5.801, 5.826, 22.23], [9.296, 5.539, 20.025], [5.762, 3.088, 19.403], [5.378, 7.514, 16.66], [5.698, 8.209, 19.623], [2.302, 7.265, 23.754], [4.018, 1.132, 18.824], [5.801, 0.576, 22.227], [9.302, 7.265, 23.753], [5.975, 0.267, 20.108], [2.621, 8.349, 19.466], [4.05, 4.412, 21.746], [2.285, 6.753, 18.052], [7.551, 9.663, 21.742], [4.035, 4.325, 16.316], [4.05, 9.662, 21.744], [0.509, 5.534, 18.055], [2.299, 9.707, 23.702], [2.301, 0.577, 22.228], [0.552, 6.94, 21.939], [9.302, 0.577, 22.226], [5.802, 2.016, 23.752], [5.801, 4.458, 23.704], [2.848, 3.39, 15.098], [2.594, 5.824, 16.28], [7.552, 3.161, 23.328], [4.052, 1.69, 21.939], [2.211, 0.261, 20.137], [4.052, 6.938, 21.942], [7.55, 4.413, 21.745], [2.299, 4.457, 23.705], [5.92, 1.446, 18.149], [9.302, 5.826, 22.229], [7.602, 9.44, 19.58], [8.405, 3.458, 14.503], [5.244, 2.449, 16.568], [0.694, 9.322, 19.638], [3.975, 4.3, 19.637], [9.301, 4.455, 23.701], [9.11, 2.953, 19.79], [0.474, 4.199, 19.615], [5.802, 9.707, 23.701], [4.142, 9.731, 19.623], [7.454, 4.24, 19.582], [4.052, 3.161, 23.329], [6.108, 6.193, 13.673], [0.659, 8.073, 17.919], [0.329, 2.79, 18.046], [10.37, 4.013, 12.198], [0.547, 4.621, 15.753], [9.397, 8.303, 19.804], [0.51, 0.295, 18.246], [5.199, 9.915, 17.672], [6.034, 6.886, 18.361], [7.497, 5.635, 18.14], [3.382, 1.274, 12.972], [9.068, 8.452, 15.365], [5.847, 5.54, 20.127], [9.35, 1.523, 18.614], [1.361, 9.798, 16.397], [7.704, 2.854, 17.473], [6.959, 2.983, 15.747], [3.497, 6.125, 11.81], [6.238, 10.398, 12.858], [9.608, 2.76, 13.302], [4.33, 5.767, 18.182], [6.925, 1.158, 15.08]]}, "structure_after_r2SCAN": {"cell_angstrom": [10.5, 10.5, 29.0], "elements": "O O O O O Si O Si O O O O Si O Si O Si O Si O O O O Si O Si Si Si O Si O O O Si O Si Si O Si Si O O Si O O Si O Si O O O O O O O Si Si O O O O Si O O O O O O Si O O Si O O O O Hf O Hf Hf Hf Hf O O O O O O O Hf O O O O O O Hf O Hf Hf O O O O O O Hf O O O O Hf O Hf O O O Hf O Hf O O O O Hf O O O O O Hf Hf Hf O O Hf Hf O O Hf O Hf Hf Hf Sr O O O Sr O O O Ti O O Ti O Ti Ti O Ti O O Ti O O", "tags": "1110100010101001100111111110100100011111110100100011001110100000010000101121112222212122212111212212111121221121212122222211221222121111121121121111111111111111111111", "positions_angstrom": [[8.189, 0.747, 18.18], [2.574, 7.776, 9.932], [5.492, 4.472, 12.148], [7.817, 4.798, 8.012], [1.334, 5.566, 10.326], [1.522, 1.25, 6.261], [5.402, 3.393, 7.755], [4.64, 0.647, 6.392], [2.67, 1.207, 16.558], [2.52, 8.545, 5.441], [4.219, 4.655, 9.778], [1.077, 5.396, 6.742], [4.357, 0.476, 9.445], [9.558, 6.74, 7.973], [8.636, 4.002, 6.856], [9.829, 0.993, 9.648], [2.176, 6.723, 11.064], [3.071, 0.876, 6.147], [10.462, 2.067, 8.615], [3.968, 1.799, 10.271], [1.248, 7.404, 12.191], [7.614, 6.9, 9.643], [10.136, 8.554, 13.818], [6.639, 10.49, 14.423], [9.52, 1.388, 12.263], [10.43, 8.312, 12.282], [6.406, 9.662, 11.468], [1.106, 8.886, 6.159], [5.189, 10.023, 15.059], [4.436, 5.568, 5.76], [0.708, 10.421, 5.698], [0.618, 3.164, 9.657], [4.964, 9.688, 5.759], [10.241, 6.297, 6.554], [1.336, 2.779, 5.656], [4.939, 9.254, 16.473], [4.123, 4.661, 11.41], [7.815, 9.541, 10.59], [2.959, 1.985, 11.543], [10.486, 0.711, 11.137], [1.836, 10.307, 14.704], [9.315, 5.006, 10.114], [2.011, 4.146, 6.288], [0.091, 9.617, 11.36], [1.316, 8.785, 7.785], [4.153, 4.334, 8.24], [1.485, 1.321, 11.307], [5.995, 3.208, 6.231], [0.04, 7.7, 5.776], [4.352, 5.691, 7.381], [9.144, 7.443, 11.696], [7.639, 9.283, 14.828], [7.597, 3.036, 6.125], [9.241, 5.176, 5.886], [2.942, 10.232, 9.269], [0.251, 4.416, 10.581], [7.861, 7.928, 10.841], [9.753, 3.099, 7.597], [6.497, 8.002, 11.81], [5.626, 4.54, 5.366], [3.855, 8.33, 7.68], [4.02, 8.399, 6.05], [4.667, 7.1, 5.314], [5.421, 1.825, 5.627], [1.115, 1.322, 7.806], [5.276, 10.068, 10.42], [2.792, 3.655, 7.641], [5.012, 0.698, 7.977], [2.661, 8.774, 8.702], [3.067, 4.83, 5.246], [2.905, 3.593, 11.738], [8.626, 5.834, 8.942], [0.671, 2.587, 14.454], [2.557, 3.361, 20.048], [2.715, 2.305, 23.723], [2.682, 5.91, 19.903], [2.516, 1.779, 14.604], [3.336, 8.938, 16.74], [7.965, 8.702, 23.296], [2.713, 6.116, 22.2], [0.965, 8.703, 23.298], [0.965, 3.452, 23.298], [7.965, 7.229, 21.908], [9.768, 0.634, 20.078], [0.964, 9.954, 21.713], [9.673, 7.066, 16.184], [0.965, 1.981, 21.908], [6.216, 7.557, 23.722], [0.965, 4.704, 21.715], [2.53, 2.004, 18.499], [9.713, 9.996, 23.669], [6.22, 4.811, 15.344], [10.248, 9.926, 16.211], [8.031, 8.39, 18.011], [9.714, 2.305, 23.722], [3.552, 3.782, 17.866], [4.465, 8.702, 23.299], [7.964, 1.98, 21.908], [9.697, 7.162, 18.265], [6.214, 6.116, 22.2], [9.699, 5.822, 19.999], [6.177, 3.399, 19.351], [5.718, 7.849, 16.712], [6.093, 8.524, 19.585], [2.714, 7.556, 23.724], [4.419, 1.481, 18.852], [6.214, 0.867, 22.197], [9.714, 7.555, 23.723], [6.384, 0.562, 20.069], [3.032, 8.652, 19.419], [4.462, 4.702, 21.717], [2.681, 7.043, 18.011], [7.964, 9.953, 21.712], [4.356, 4.625, 16.224], [4.463, 9.952, 21.714], [0.909, 5.822, 18.029], [2.712, 9.997, 23.672], [2.714, 0.867, 22.198], [0.965, 7.23, 21.909], [9.715, 0.867, 22.197], [6.214, 2.306, 23.722], [6.214, 4.748, 23.674], [3.131, 3.642, 15.064], [2.941, 6.119, 16.235], [7.964, 3.452, 23.298], [4.465, 1.98, 21.909], [2.6, 0.55, 20.102], [4.464, 7.228, 21.912], [7.962, 4.703, 21.715], [2.712, 4.747, 23.675], [6.307, 1.746, 18.118], [9.715, 6.116, 22.199], [7.995, 9.721, 19.554], [8.516, 3.761, 14.237], [5.553, 2.722, 16.53], [1.099, 9.602, 19.614], [4.365, 4.572, 19.591], [9.714, 4.745, 23.671], [9.459, 3.234, 19.72], [0.894, 4.497, 19.583], [6.215, 9.998, 23.671], [4.531, 10.051, 19.603], [7.84, 4.566, 19.58], [4.465, 3.451, 23.299], [7.017, 5.703, 13.263], [1.04, 8.357, 17.896], [0.727, 3.073, 18.044], [10.504, 4.083, 12.156], [0.896, 4.93, 15.709], [9.795, 8.593, 19.784], [0.896, 0.556, 18.203], [5.508, 10.249, 17.635], [6.403, 7.184, 18.334], [7.883, 5.926, 18.116], [3.494, 1.376, 12.933], [9.292, 8.697, 15.412], [6.242, 5.849, 20.098], [9.748, 1.793, 18.597], [1.658, 10.037, 16.402], [8.025, 3.103, 17.302], [7.188, 3.206, 15.663], [3.469, 6.122, 11.793], [6.432, 10.534, 12.796], [9.803, 2.86, 13.307], [4.714, 6.035, 18.143], [7.168, 1.428, 14.929]]}, "run_times": ["melt and quench of 2 cells with the learned potential PET-MAD, 64 runs (166 atoms): 2,059 to 6,243 s each on 4 vCPUs (AMD EPYC, Intel Xeon).", "r²SCAN relaxation, 128 runs (166 atoms): 95 to 902 s each on 16 vCPUs (AMD EPYC, Intel Xeon).", "HSE06 single point, 4 runs (166 atoms): 474 to 616 s each on 16 vCPUs (AMD EPYC)."]}